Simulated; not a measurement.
{"formula": "Ca3Al2N4", "space_group": "P2_1/c", "property": "effective masses", "method": {"name": "r²SCAN without spin–orbit coupling or phonons, as the bare bands' conductivity masses, averaged over each edge's carriers at 300 K", "program": "The DFT code and BoltzTraP2 26.3.1", "known_error": "We have no test on bands as narrow as its holes', whose masses depend strongly on the functional, and whose real carriers often hop as small polarons, while in our tests the electrons' masses of 12 semiconductors were 8% off HSE06's."}, "notes": ["A carrier's mass is the harmonic mean over directions.", "The distance to the next band is the least at one k-point, among the states within 0.1 eV of the edge.", "Coordinates of k are in the reciprocal axes of the conventional cell.", "The remaining notes are on the crystal's structure and ground state.", "The gap in r²SCAN is typically 20 to 30% too narrow, by our tests."], "values": {"electron_mass_mₑ": 0.43, "electron_masses_by_direction_mₑ": {"along b": 0.41, "along c": 0.42, "normal to the bc plane": 0.46}, "electron_density_of_states_mass_mₑ": 0.41, "effective_density_of_conduction_states_at_300_K_per_cm3": 6.7e+18, "conduction_bottom_at": "Γ", "distance_to_the_next_conduction_band_eV": 0.34, "hole_mass_mₑ": 4.8, "hole_masses_by_direction_mₑ": {"along b": 3.6, "at 9° from a": 4.2, "at 9° from the normal to the ab plane": 8.8}, "hole_density_of_states_mass_mₑ": 9.5, "effective_density_of_valence_states_at_300_K_per_cm3": 7.3e+20, "valence_top_at": "near k = (0.09, 0.33, 0.11)", "distance_to_the_next_valence_band_eV": 0.0}, "structure": {"cell": {"a": 9.542, "b": 5.779, "c": 9.525, "beta": 111.7}, "sites": [["Ca", "4e", 0.0345, 0.1532, 0.1709], ["Ca", "4e", 0.3173, 0.6199, 0.8994], ["Ca", "4e", 0.4493, 0.0954, 0.8154], ["Al", "4e", 0.1192, 0.6107, 0.1086], ["Al", "4e", 0.2414, 0.1428, 0.9886], ["N", "4e", 0.1011, 0.1017, 0.4482], ["N", "4e", 0.1994, 0.011, 0.7981], ["N", "4e", 0.2032, 0.5983, 0.6056], ["N", "4e", 0.4384, 0.2383, 0.5632]], "relaxed_in": "r²SCAN", "starting_structure": "a measured one from the Crystallography Open Database"}, "ground_state": {"method": "r²SCAN", "program": "dft", "energy_above_hull_meV_per_atom": 0, "magnetic_order": "none"}, "run_times": {"this_property": ["r²SCAN single point with band energies, 6 runs (36 atoms, 24 k-points): from 17 s (bands at 49 k-points) to 39 s (bands at 251 k-points) on 16 vCPUs, summing to 3.0 min.", "r²SCAN single point with band energies (36 atoms, 24 k-points, bands at 1 k-point): 16 s on 4 vCPUs (AMD EPYC).", "BoltzTraP2, band interpolation and Boltzmann transport (36 atoms, 11 bands, 574 irreducible k-points): 23 s on 4 vCPUs (Intel Xeon).", "Together these used 51 vCPU-minutes."]}}